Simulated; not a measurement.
{"formula": "Sc3Au4Zn2", "space_group": "C2/m", "property": "plasma frequency and Fermi velocity", "method": {"name": "r²SCAN", "program": "The DFT code and BoltzTraP2 26.3.1", "known_error": "In our tests on 28 metals, its plasma frequencies missed the measured ones by 13% in the median and were mostly too high, most of all in the magnets Fe and FeSn, at 1.7 and 2.6 times the measured."}, "notes": ["BoltzTraP2 interpolated the bands from 2684 irreducible k-points. The sums over the Fermi surface are at 300 K, without spin–orbit coupling. The plasma frequency is Drude's, unscreened. All electrons are taken to have one mean free path λ, which isn't calculated. Correlations that make electrons heavier are left out."], "structure": {"cell": {"a": 8.376, "b": 4.693, "c": 8.474, "beta": 99.64}, "sites": [["Sc", "2a", 0, 0, 0], ["Sc", "4i", 0.3715, 0, 0.2583], ["Au", "4i", 0.0503, 0, 0.3388], ["Au", "4i", 0.3123, 0, 0.9177], ["Zn", "4i", 0.2716, 0, 0.5971]], "relaxed_in": "r²SCAN", "starting_structure": "a calculated one from the Alexandria database"}, "values": {"plasma_frequency_eV": 3.39, "rms_fermi_velocity_1e5_m_per_s": 3.87, "resistivity_times_mean_free_path_1e-16_ohm_m2": 17.9, "lowest_plasma_frequency_eV": 3.17, "highest_plasma_frequency_eV": 3.77, "resistivity_times_mean_free_path_along_best_axis_1e-16_ohm_m2": 15.1, "resistivity_times_mean_free_path_along_worst_axis_1e-16_ohm_m2": 20.3}, "ground_state": {"method": "r²SCAN", "program": "dft", "energy_above_hull_meV_per_atom": 49, "magnetic_order": "none"}, "notes_on_the_results": {"notes": ["The plasma frequency is 3.77 eV at 2° from [101], 3.21 along b and 3.17 at 3° from [10−1], with a root mean square of 3.39. On their own k-mesh, these sums have 0.54 states per eV and atom at the Fermi level.", "The resistivity times λ is 15.1 × 10⁻¹⁶ Ω m² along [101], 19.1 at 2° from [10−1] and 20.3 along b, with a harmonic mean of 17.9.", "The remaining notes are on the crystal's structure and ground state.", "Another structure of this formula, one built by analogy with a form of Y₃Au₄Zn₂, in space group Amm2, lies 18 meV per atom below the crystal."]}, "run_times": {"this_property": ["r²SCAN single point with band energies, 8 runs (9 atoms, 288 k-points): from 13 s (bands at 121 k-points) to 42 s (bands at 894 k-points) on 16 vCPUs (Intel Xeon), summing to 3.1 min.", "BoltzTraP2, band interpolation and Boltzmann transport, 4 runs (9 atoms, 5 bands): from 3 s (121 irreducible k-points) to 31 s (2,684 irreducible k-points) on 4 vCPUs (Intel Xeon), summing to 43 s.", "Together these used 52 vCPU-minutes."]}}